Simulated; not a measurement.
{"formula": "Cs3Nb2AsSe11", "space_group": "Cc", "property": "effective masses", "method": {"name": "r²SCAN+rVV10 without spin–orbit coupling or phonons, as the bare bands' conductivity masses, averaged over each edge's carriers at 300 K", "program": "The DFT code and BoltzTraP2 26.3.1", "known_error": "We have no test on bands as narrow as its holes', whose masses depend strongly on the functional, and whose real carriers often hop as small polarons, while in our tests the electrons' masses of 12 semiconductors were 8% off HSE06's."}, "notes": ["A carrier's mass is the harmonic mean over directions.", "The distance to the next band is the least at one k-point, among the states within 0.1 eV of the edge.", "Coordinates of k are in the reciprocal axes of the conventional cell.", "The remaining notes are on the crystal's structure and ground state.", "The gap in r²SCAN+rVV10 is typically 20 to 30% too narrow, by our tests."], "structure": {"cell": {"a": 15.275, "b": 13.748, "c": 10.223, "beta": 98.51}, "sites": [["Cs", "4a", 0, 0.0682, 0], ["Cs", "4a", 0.1064, 0.4217, 0.7595], ["Cs", "4a", 0.2501, 0.0761, 0.6695], ["Nb", "4a", 0.1967, 0.2325, 0.2742], ["Nb", "4a", 0.3784, 0.2998, 0.0877], ["As", "4a", 0.4628, 0.1658, 0.8279], ["Se", "4a", 0.0268, 0.1659, 0.6712], ["Se", "4a", 0.0874, 0.31, 0.0856], ["Se", "4a", 0.1132, 0.3379, 0.4324], ["Se", "4a", 0.1305, 0.0868, 0.3299], ["Se", "4a", 0.2024, 0.2122, 0.0195], ["Se", "4a", 0.2929, 0.4608, 0.029], ["Se", "4a", 0.3005, 0.4055, 0.2478], ["Se", "4a", 0.3229, 0.2586, 0.4736], ["Se", "4a", 0.3638, 0.1716, 0.2918], ["Se", "4a", 0.3907, 0.1115, 0.013], ["Se", "4a", 0.3954, 0.3221, 0.8352]], "relaxed_in": "r²SCAN+rVV10", "starting_structure": "a measured one from the Crystallography Open Database"}, "values": {"electron_mass_mₑ": 1.9, "electron_masses_by_direction_mₑ": {"at 7° from [10−1]": 0.84, "at 16° from [101]": 4.6, "along b": 7.3}, "electron_density_of_states_mass_mₑ": 3.3, "effective_density_of_conduction_states_at_300_K_per_cm3": 1.5e+20, "conduction_bottom_at": "near k = (0.89, 0, −0.56)", "distance_to_the_next_conduction_band_eV": 0.0, "hole_mass_mₑ": 3.5, "hole_masses_by_direction_mₑ": {"along [10−1]": 1.4, "along b": 11, "at 23° from [101]": 13}, "hole_density_of_states_mass_mₑ": 3.8, "effective_density_of_valence_states_at_300_K_per_cm3": 1.9e+20, "valence_top_at": "Γ", "distance_to_the_next_valence_band_eV": 0.02}, "ground_state": {"method": "r²SCAN+rVV10", "program": "dft", "energy_above_hull_meV_per_atom": 0, "magnetic_order": "none"}, "run_times": {"this_property": ["r²SCAN+rVV10 single point with band energies, 7 runs (34 atoms, 12 k-points): from 15 s (bands at 1 k-point) to 7.4 min (bands at 320 k-points) on 16 vCPUs, summing to 27 min.", "BoltzTraP2, band interpolation and Boltzmann transport (34 atoms, 11 bands, 661 irreducible k-points): 14 s on 4 vCPUs (AMD EPYC).", "Together these used 7.3 vCPU-hours."]}}